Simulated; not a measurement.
{"formula": "Mg2Co3MnS8", "space_group": "R-3m", "property": "magnetic moments under pressure", "method": {"name": "r²SCAN, from cells of slightly less and more volume with the shape and atoms relaxed, at 0 K", "program": "dft", "known_error": "In our tests of r²SCAN on three strongly magnetic metals, the net moment's fall with pressure was within 12% of the measured one in two of them, but three times too small in YFe₂, and in 29 crystals whose d ln m/d ln V was 1 or more, another meta-GGA found no magnetic order in half, and typically differed by a factor of two in the rest."}, "notes": ["The remaining notes are on the crystal's structure and ground state.", "Without a U, r²SCAN can turn an insulating sulfide or selenide with moments into a metal, as r²SCAN did GaV₄S₈ in our tests, though most such metals had no gap in HSE06 either.", "r²SCAN can give a metal moments that are too large, or that the real one lacks, and can choose the wrong order."], "values": {"log_moment_slope_with_log_volume": 0.64, "hydrostatic_bulk_modulus_GPa": 93.3}, "structure": {"cell": {"a": 6.977, "c": 17.209}, "sites": [["Mg", "6c", 0, 0, 0.3757], ["Co", "9d", 0.5, 0, 0.5], ["Mn", "3a", 0, 0, 0], ["S", "6c", 0, 0, 0.2328], ["S", "18h", 0.1492, 0.8508, 0.0942]], "relaxed_in": "r²SCAN", "starting_structure": "a calculated one from the Materials Project"}, "ground_state": {"method": "r²SCAN", "program": "dft", "energy_above_hull_meV_per_atom": 99, "magnetic_order": "ferromagnetic"}, "notes_on_the_results": {"notes": ["With 2% less and more volume (steps of 0.02 in ln V), and the shape and atoms relaxed, in the same magnetic order, the pressure changes by +1.95 and −1.78 GPa, which is a bulk modulus of 93.3 GPa. Each 1% of volume changes a by 0.32% and c by 0.36%.", "The integral of the spin density's size, which is 0.32 μB per atom, changes by −1.09% when squeezed and by +1.46% when stretched, so d ln m/d ln V is 0.64. The net moment changes by −0.028 and +0.049 μB per formula unit."]}, "run_times": {"this_property": ["r²SCAN relaxation in a fixed cell, 5 runs (14 atoms, 7×7×7 k-mesh, spin-polarised): from 11 s (2 steps) to 27 s (4 steps) on 16 vCPUs (AMD EPYC), summing to 1.7 min."]}}